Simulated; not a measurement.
{"formula": "C10H12As2Cl4O2S2", "space_group": "P2_1/c", "property": "orbital make-up of the electronic states", "method": {"name": "r²SCAN+rVV10, with Löwdin's projections of the states", "program": "our DFT code", "known_error": "In our tests on 61 crystals, our DFT code and VASP agreed within 0.05 eV on a centre and 1 point on a share nine times in ten, but another choice of orbitals often changes a share by 10 to 60% of itself, and typically moves a centre by 0.1 eV, or by 0.3 for an early metal's d and 0.7 for a metal's p."}, "notes": ["Our DFT code projects the states on free atoms' orbitals, made orthogonal by Löwdin's method, and our own script averages over energy, so counts and shares are approximate.", "A shell's centre is the mean energy of the middle 80% of its filled states, over all its element's atoms, and its marks are the means around their 10% and 90% points. Its count includes its share of the bonds, so a formally empty shell has one too.", "What a shell has below the lowest energy that is counted, as in the 2s bands of N, O and F, is left out, so its count can be short.", "Energies are from the valence-band top, and states are counted down to −12 eV, or −17 for As 4s. A shell may have gaps between its marks, so its centre is a mean and needn't be a level. Weight in a distant band can pull a mark far out, and the centre too.", "The shares of the highest filled and the lowest empty state are means over any states that are degenerate with them. Those within 0.3 eV can differ, since a flatter band nearby can outweigh that state.", "The rest of the states lies in shells that aren't named, such as most elements' outer s, or in no orbital, as between the atoms.", "The remaining notes are on the crystal's structure and ground state.", "In a crystal of molecules, the gap in r²SCAN+rVV10 was typically 35 to 45% narrower than by G₀W₀ in our tests."], "structure": {"cell": {"a": 8.126, "b": 11.562, "c": 9.177, "beta": 106.8}, "sites": [["C", "4e", 0.027, 0.0724, 0.1261], ["C", "4e", 0.128, 0.5119, 0.4269], ["C", "4e", 0.1542, 0.0599, 0.0534], ["C", "4e", 0.2022, 0.1972, 0.3147], ["C", "4e", 0.2619, 0.5263, 0.3472], ["H", "4e", 0.1889, 0.2417, 0.4151], ["H", "4e", 0.2081, 0.5259, 0.2238], ["H", "4e", 0.2299, 0.2598, 0.2355], ["H", "4e", 0.2758, 0.1047, 0.0947], ["H", "4e", 0.3049, 0.1331, 0.348], ["H", "4e", 0.3584, 0.042, 0.8786], ["As", "4e", 0.2276, 0.6989, 0.7706], ["O", "4e", 0.0404, 0.1418, 0.2489], ["S", "4e", 0.3908, 0.659, 0.4016], ["Cl", "4e", 0.1077, 0.6245, 0.9422], ["Cl", "4e", 0.4579, 0.5852, 0.8328]], "relaxed_in": "r²SCAN+rVV10", "starting_structure": "a measured one from the Crystallography Open Database"}, "values": {"filled_shells": {"C 2p": {"electrons_per_atom": 2.8, "centre_eV": -5.46, "lower_mark_eV": -9.2, "upper_mark_eV": -1.7}, "H 1s": {"electrons_per_atom": 0.7, "centre_eV": -5.75, "lower_mark_eV": -9.6, "upper_mark_eV": -3.0}, "As 4s": {"electrons_per_atom": 1.8, "centre_eV": -10.33, "lower_mark_eV": -16.7, "upper_mark_eV": -2.5}, "As 4p": {"electrons_per_atom": 2.1, "centre_eV": -4.19, "lower_mark_eV": -6.1, "upper_mark_eV": -1.6}, "O 2p": {"electrons_per_atom": 4.1, "centre_eV": -5.0, "lower_mark_eV": -8.4, "upper_mark_eV": -1.4}, "S 3p": {"electrons_per_atom": 4.1, "centre_eV": -2.69, "lower_mark_eV": -6.4, "upper_mark_eV": -0.9}, "Cl 3p": {"electrons_per_atom": 5.3, "centre_eV": -3.15, "lower_mark_eV": -5.3, "upper_mark_eV": -1.9}}, "shares_within_0.3_eV_of_the_valence_band_top_percent": {"C 2p": 57, "O 2p": 29, "S 3p": 5, "H 1s": 4, "Cl 3p": 3, "As 4p": 1, "the rest": 1}, "shares_within_0.3_eV_of_the_conduction_band_bottom_percent": {"As 4p": 52, "Cl 3p": 22, "S 3p": 7, "C 2p": 3, "As 4s": 2, "H 1s": 1, "the rest": 12}, "shares_of_the_highest_filled_state_percent": {"C 2p": 56, "O 2p": 29, "S 3p": 6, "Cl 3p": 4, "H 1s": 4, "As 4p": 1, "the rest": 1}, "shares_of_the_lowest_empty_state_percent": {"As 4p": 52, "Cl 3p": 20, "S 3p": 11, "As 4s": 3, "C 2p": 1, "H 1s": 1, "the rest": 12}}, "ground_state": {"method": "r²SCAN+rVV10", "program": "our DFT code", "energy_above_hull_meV_per_atom": 154, "magnetic_order": "none"}, "run_times": {"this_property": ["Our DFT code, r²SCAN+rVV10 single point with density of states (64 atoms, 36 k-points, 245-point k-mesh for the density of states): 4.8 min on 16 vCPUs (Intel Xeon)."]}}